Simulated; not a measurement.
{"fragment": "Co(acac)3", "formula": "CoC15H21O6", "covered_by": "Co*, 32 in the cell, or 20.5 a nm²", "abbreviations": {"acac": "acetylacetonate, C5H7O2"}, "face": "CoSi(100)", "about": "Part of a network of reactions for the thermal atomic layer deposition of CoSi on itself. The slab was cut from the crystal at rev-vdW-DF2's lattice (a = 4.419 Å), and is 7.5 Å thick, with its lowest 50% of atoms held and Co and Si outermost. In rev-vdW-DF2 it had the lowest surface energy, by only 1 to 3%, of 29 endings of 6 low-index faces that aren't polar, each in its smallest cell, at chemical potentials midway between those of the film's equilibria with its two neighbouring solids. In rev-vdW-DF2's tests of this slab with Cl, CO and an adatom, a finer k-mesh than the energies' moved an energy of adsorption by up to 0.008 eV (0.5%), a wider cell (where the site was the same) by 0.005 eV (0.3%), and more held layers by 0.01 eV (0.7%), where the percentages are of those energies' mean size. The clean slab has no moment in rev-vdW-DF2, but r²SCAN+rVV10 has a magnetic state that is 20 meV an atom lower, which isn't used.", "method": "Plane-wave PAW DFT in our DFT code. rev-vdW-DF2 made the structures and vibrations, from starts that learned potentials proposed, and r²SCAN+rVV10, optB88-vdW and RPBE are single points on those structures. optB88-vdW is close kin to rev-vdW-DF2, so their agreement shows little. RPBE has no dispersion, so it binds large fragments too weakly, to the slab and to each other. A star marks what is adsorbed. Energies are electronic, with no zero-point energy unless they say so. PET-MAD ran with D3 dispersion. The slab is Co64Si64, with its lowest 64 atoms held, in a cell of 1.56 nm² by 30 Å, with a dipole correction. Its k-mesh is 2×2 shifted for structures and 2×2 shifted for energies, which are extrapolated from a Gaussian smearing of 0.2 eV. Each energy had a search for lower electronic states. rev-vdW-DF2's also tested for a magnet, and the other methods have spin only where it found one. In a bond or a structure the slab's atoms are marked (s) and the layer's (l), and z is from the slab's highest atom under the layer alone. Atoms count as bonded within 1.22 times the sum of their covalent radii plus 0.1 Å, and hollows of different stacking aren't told apart. Wavenumbers are with the slab held still, so by the reduced mass the stretch of a bond to one of its atoms is too low, by up to about half where that atom is much the lighter. The layer is held still too, so the stretch of a heavy atom's bond to one of its light atoms can be several times too low. The layer serves as the surface. Its atoms stay near their places in the lowest arrangement found in which all touch the slab, and none of the slab's moves by over about 1.8 Å. Each energy is taken against that layer alone. Whatever the equation names is added to the whole layer. Whether such a layer would form, or last at a process's temperature, isn't tested here.", "the_layer_alone_in_rev-vdW-DF2": {"copies_by_their_bonds": {"Co to 1 Co and 1 Si": 16, "Co to 2 Co and 3 Si": 8, "Co to 3 Co and 2 Si": 8}, "contacts_of_bonding_length_between_copies": {"Co–Co": 96}}, "known_errors": ["Against 9 binding energies of H, O and small molecules on Ru, Rh and Ir, derived from measurements, the mean absolute error was 0.33 eV (29% of the mean size) in rev-vdW-DF2, 0.49 (43%) in r²SCAN+rVV10, 0.33 (29%) in optB88-vdW and 0.29 (25%) in RPBE. In rev-vdW-DF2, all of them were too strong. RPBE's error is mostly that of NH₃ and two alkanes, which it binds too weakly or not at all. In rev-vdW-DF2, 7 differences between them of over 0.2 eV (0.61 on average) were 25% off, and 100% had the right sign. So rev-vdW-DF2 missed our pass mark (0.2 eV and 25%, with differences under 50% off and 85% right in sign). Trends between faces are barely tested. No measured case had a halogen, a precursor or a large ligand, or was on Mo or a compound.", "In all 26 whole reactions that were checked against tabulated enthalpies (of metal halides, carbonyls and RuO₄), all four methods put the way from the gaseous precursor to the film too far uphill, by a mean 1.6 to 1.9 eV a molecule (47% to 57% of the mean size). Their spread doesn't show this error, and how it's shared among the steps is unknown.", "That check is of clean faces. Among spectators only two values were checked, water's binding among O on Ru and CO's barrier to burning among O on Rh (with 0.44 of a layer, against the measured 0.5), and the mean absolute error was 0.18 eV (20% of the mean size) in rev-vdW-DF2, 0.33 (37%) in r²SCAN+rVV10, 0.18 (21%) in optB88-vdW and 0.27 (30%) in RPBE. These are too few for a pass.", "A lower arrangement may exist. A fragment that is no step's reactant has seldom had such a start.", "Of 161 random states and tops on covered faces, a search twice as long from another seed found one lower by over 0.1 eV for 29 (18%), by 1.12 eV at most, and only a higher one for 25. It found one for 1 of the 2 that had none.", "In 14 random cases with no spin in the narrower cells, VASP's r²SCAN+rVV10 gave the saddles' heights over their two ends within 0.008 eV of this program's on average (1.0% of their mean size), and 0.04 eV at worst."], "search": "The learned potential PET-MAD relaxed 112 starts, and then 96 changes to the lowest. The starts brought the free molecule down onto the layer, so a lower form may lie behind a barrier. Another learned potential relaxed the lowest again, with more starts. DFT relaxed 4 of the proposed structures.", "reaction": "Co(acac)3(g) → Co(acac)3*", "its_energy_eV": {"covered": {"rev-vdW-DF2": -2.79, "optB88-vdW": -2.81, "RPBE": 1.33, "signs": "differ, but only by RPBE's"}, "clean": {"rev-vdW-DF2": -2.16, "r²SCAN+rVV10": -2.54, "optB88-vdW": -2.31, "RPBE": 0.79}}, "rise_from_the_clean_face_eV": {"rev-vdW-DF2": -0.63, "optB88-vdW": -0.49, "RPBE": 0.54, "range": "1.17 eV, 211% of their mean size (0.14 eV without RPBE)", "signs": "differ, but only by RPBE's"}, "in_rev-vdW-DF2": {"bonded": "C to 1 Co (×4); O to 1 Co (×2); C to 2 Co (×2); O to 2 Co; H to 1 Co", "bonded_on_the_clean_face": "C to 1 Co (×2); O to 1 Si; O to 1 Co", "bonds_to_the_slab_Å": {"C6–Co(l)": [1.97], "O7–Co(l)": [1.95], "C8–Co(l)": [2.19, 2.2], "C10–Co(l)": [2.01], "O15–Co(l)": [2.04, 2.14], "C16–Co(l)": [2.14], "H19–Co(l)": [1.7], "C20–Co(l)": [2.03, 2.29], "O21–Co(l)": [2.12], "C22–Co(l)": [2.04]}, "own_bonds_Å": {"C2–C6": 1.51, "Co1–O7": 1.92, "C6–O7": 1.39, "C6–C8": 1.46, "C8–C10": 1.46, "C10–C11": 1.51, "Co1–O15": 1.96, "C10–O15": 1.42, "C16–H19": 1.19, "C16–C20": 1.5, "Co1–O21": 1.91, "C20–O21": 1.39, "C20–C22": 1.47, "C22–C24": 1.43, "C24–C25": 1.5, "Co1–O29": 1.9, "C24–O29": 1.27, "C30–C34": 1.51, "Co1–O35": 1.89, "C34–O35": 1.28, "C34–C36": 1.4, "C36–C38": 1.4, "C38–C39": 1.51, "Co1–O43": 1.89, "C38–O43": 1.28}, "bader_charge_e": -1.35, "bader_charges_e": {"Co1": 1.38, "C2": 0.04, "C6": 0.41, "O7": -1.02, "C8": -0.16, "C10": 0.36, "C11": 0.02, "O15": -1.03, "C16": -0.08, "C20": 0.39, "O21": -1.04, "C22": -0.16, "C24": 0.77, "C25": 0.01, "O29": -1.08, "C30": 0.02, "C34": 0.75, "O35": -1.07, "C36": -0.05, "C38": 0.75, "C39": 0.02, "O43": -1.08}, "work_function_eV": {"the_layer_alone": 5.01, "with_it": 3.64}, "moment_of_the_cell_μB": {"the_layer_alone": 54.99, "with_it": 51.58}, "wavenumbers_cm-1": "49 61 63 69 77 91 93 100 102 106 114 121 159 168 178 186 189 199 204 225 232 235 236 247 257 267 273 285 303 325 335 347 352 375 378 399 407 428 435 448 448 475 494 502 539 553 564 580 605 624 648 652 656 674 758 760 778 803 829 837 878 924 932 935 941 976 980 991 997 1002 1004 1008 1009 1016 1020 1035 1078 1129 1152 1177 1190 1191 1197 1246 1271 1329 1340 1341 1345 1346 1355 1378 1384 1396 1401 1406 1410 1412 1421 1422 1423 1425 1427 1454 1470 1513 1549 1559 1999 2902 2903 2944 2953 2953 2973 2979 2983 3006 3007 3008 3012 3020 3025 3032 3036 3050 3050 3058 3118", "structure_Å": "Co1 0.00 0.00 4.82; C2 -3.23 -2.21 4.90; H3 -2.94 -3.23 4.61; H4 -3.00 -2.07 5.97; H5 -4.32 -2.11 4.74; C6 -2.47 -1.20 4.08; O7 -1.10 -1.42 4.13; C8 -3.00 0.15 3.98; H9 -3.99 0.28 4.45; C10 -2.24 1.37 3.76; C11 -2.48 2.60 4.61; H12 -1.99 2.47 5.59; H13 -2.06 3.49 4.11; H14 -3.55 2.76 4.75; O15 -0.87 1.11 3.46; C16 3.34 -1.53 4.24; H17 2.64 -2.27 4.65; H18 4.13 -1.27 4.96; H19 3.92 -2.19 3.43; C20 2.59 -0.33 3.74; O21 1.24 -0.51 3.46; C22 2.97 1.02 4.18; H23 4.04 1.19 4.33; C24 2.12 1.86 4.96; C25 2.64 3.20 5.42; H26 2.71 3.20 6.51; H27 3.62 3.43 4.97; H28 1.93 3.99 5.13; O29 0.95 1.56 5.36; C30 1.55 -2.58 7.73; H31 1.49 -3.51 7.13; H32 1.28 -2.81 8.77; H33 2.59 -2.23 7.69; C34 0.64 -1.54 7.12; O35 0.96 -1.18 5.94; C36 -0.46 -1.05 7.84; H37 -0.63 -1.43 8.85; C38 -1.34 -0.10 7.32; C39 -2.49 0.41 8.16; H40 -2.39 1.50 8.29; H41 -2.53 -0.07 9.14; H42 -3.44 0.23 7.63; O43 -1.28 0.41 6.15; Co(l) -2.87 -1.04 2.16; Co(l) -0.48 -1.95 2.35; Co(l) -3.47 1.30 2.17; Co(l) -1.05 0.40 1.45; Co(l) 0.23 2.23 2.16; Co(l) 3.59 -1.10 2.16; Co(l) 2.78 1.33 2.17; Co(l) 1.20 -0.48 1.34"}, "doubts": ["Some of these results are doubtful; see the notes after them."], "notes_on_the_results": {"doubts": ["Co(acac)3* has a moment, but r²SCAN+rVV10 would make the whole slab a magnet. So that method ran without spin, and its energy includes rev-vdW-DF2's change with spin, of -5.61 eV.", "Co(acac)3* has a moment in RPBE that differs from rev-vdW-DF2's by over 2 μB, so that energy may include the slab's own magnetism.", "The layer alone has a moment, but r²SCAN+rVV10 would make the whole slab a magnet. So that method ran without spin, and its energy includes rev-vdW-DF2's change with spin, of -6.51 eV."]}, "run_times": ["a search for a fragment's layers with the learned potential PET-MAD (165 atoms): 9,446 s on 16 vCPUs (AMD EPYC).", "anneals by molecular dynamics, and relaxations with a learned potential, and not DFT (160 atoms): 124 s on one shared H100.", "relaxations with a learned potential, and not DFT, 2 runs (160 to 203 atoms): 2 to 57 s each on one shared H100.", "rev-vdW-DF2 relaxation of a slab in our DFT code, 8 runs (160 to 203 atoms): 483 to 8,538 s each on 16 vCPUs (AMD EPYC, Intel Xeon).", "rev-vdW-DF2 single point on a slab in our DFT code, with a search for lower electronic states, 6 runs (160 to 203 atoms): 79 to 909 s each on 16 vCPUs (AMD EPYC, Intel Xeon).", "a search for a fragment's poses with the learned potential PET-MAD (203 atoms): 4,504 s on 16 vCPUs (Intel Xeon).", "r²SCAN+rVV10 single point on a slab in our DFT code, with a search for lower electronic states, 2 runs (160 to 203 atoms): 392 to 490 s each on 16 vCPUs (AMD EPYC).", "optB88-vdW single point on a slab in our DFT code, with a search for lower electronic states, 2 runs (160 to 203 atoms): 2,169 to 2,732 s each on 16 vCPUs (AMD EPYC).", "RPBE single point on a slab in our DFT code, with a search for lower electronic states, 2 runs (160 to 203 atoms): 1,068 to 1,702 s each on 16 vCPUs (AMD EPYC, Intel Xeon).", "rev-vdW-DF2 force constants of an adsorbate by finite differences in our DFT code, 8 runs (203 atoms): 2,692 to 7,685 s each on 16 vCPUs (AMD EPYC, Intel Xeon)."]}